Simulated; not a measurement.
{"formula": "Sr4P", "space_group": "Pm-3m", "property": "orbital make-up of the electronic states", "method": {"name": "r²SCAN+rVV10, with Löwdin's projections of the states", "program": "our DFT code", "known_error": "In our tests on 61 crystals, our DFT code and VASP agreed within 0.05 eV on a centre and 1 point on a share nine times in ten, but another choice of orbitals often changes a share by 10 to 60% of itself, and typically moves a centre by 0.1 eV, or by 0.3 for an early metal's d and 0.7 for a metal's p."}, "notes": ["Our DFT code projects the states on free atoms' orbitals, made orthogonal by Löwdin's method, and our own script averages over energy, so counts and shares are approximate.", "A shell's centre is the mean energy of the middle 80% of its filled states, over all its element's atoms, and its marks are the means around their 10% and 90% points. Its count includes its share of the bonds, so a formally empty shell has one too.", "Energies are from the Fermi level, and states are counted down to −17 eV. A shell may have gaps between its marks, so its centre is a mean and needn't be a level. Weight in a distant band can pull a mark far out, and the centre too.", "Densities of states are of both spins, and are converged to about 5%, except beside narrow peaks and in dips. Those at the Fermi level are averaged over about 0.1 eV, so beside a steep edge they take in its tail.", "The rest of the states lies in shells that aren't named, such as most elements' outer s, or in no orbital, as between the atoms. Most metals' empty p shells aren't projected on, so their neighbours' counts and shares take in part of that weight.", "The empty d shell of Sr is projected on for the shares, and not for the counts.", "The d shell of Sr is wide enough to take in part of the neighbours' states, so its weight at the Fermi level can be too high."], "caution": "The crystal's structure or ground state is in some doubt; see the notes after the results.", "structure": {"cell": {"a": 6.08}, "sites": [["Sr", "1a", 0, 0, 0], ["Sr", "3c", 0, 0.5, 0.5], ["P", "1b", 0.5, 0.5, 0.5]], "relaxed_in": "r²SCAN+rVV10", "starting_structure": "a calculated one from the Alexandria database"}, "values": {"filled_shells": {"P 3p": {"electrons_per_atom": 5.0, "centre_eV": -2.27, "lower_mark_eV": -3.0, "upper_mark_eV": -1.3}}, "states_at_the_fermi_level_per_eV_per_atom": 0.61, "mean_states_per_eV_per_atom_in_ranges_from_the_fermi_level": {"−1.5 to 0 eV": 0.52, "−0.3 to 0 eV": 0.49, "0 to 0.3 eV": 0.8, "0 to 1.5 eV": 1.24}, "shares_at_the_fermi_level_percent": {"Sr 4d": 68, "P 3p": 5, "the rest": 27}, "states_at_the_fermi_level_per_eV_per_atom_of_its_element": {"Sr 4d": 0.51, "P 3p": 0.16}}, "ground_state": {"method": "r²SCAN+rVV10", "program": "our DFT code", "energy_above_hull_meV_per_atom": 100, "magnetic_order": "ferromagnetic"}, "notes_on_the_results": {"notes": ["Within 1.5 eV of the Fermi level the density of states, per eV and atom and averaged over about 0.1 eV, is highest (2.41) at +0.80 eV. It stays above half of that from +0.53 to +1.08 eV. Within 1.5 eV of the Fermi level it is lowest (0.19) at −1.00 eV.", "The remaining notes are on the crystal's structure and ground state.", "DFT often gives a metal weak moments that the real one lacks, so this one's may not be real."]}, "run_times": {"this_property": ["Our DFT code, r²SCAN+rVV10 single point with density of states, 4 runs (5 atoms, 11×11×11 k-mesh for the density of states, spin-polarised): from 15 s (6×6×6 k-mesh) to 23 s (9×9×9 k-mesh) on 16 vCPUs, summing to 71 s.", "Of these, the runs added for the analysis of the shells (methods run: r²SCAN+rVV10) used 8.5 vCPU-minutes.", "Of these, the runs added for the analysis of the Fermi level (methods run: r²SCAN+rVV10) used 10 vCPU-minutes.", "A calculation may also rest on runs that weren't added for it."]}}